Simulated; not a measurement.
{"formula": "MgPd5Te", "space_group": "P4/mmm", "property": "electric field gradients and quadrupole couplings", "method": {"name": "r²SCAN", "program": "our DFT code", "known_error": "In our tests on 74 crystals, 83 quadrupole couplings of various elements lay typically 10% from the measured ones, and within 25% four times in five, though small ones can be far off."}, "notes": ["The gradients are for atoms at rest. Vzz is the tensor's principal value of largest size. A coupling is the size of eQVzz/h, for the isotope's tabulated quadrupole moment Q (Stone, IAEA, INDC(NDS)-0833, 2021). A site's number counts its element's sites in the structure's order.", "Spin–orbit coupling is left out, which can move the gradients at and beside Te. In our tests it moved some heavy elements' by next to nothing, and Bi's in Bi₂Se₃ by over half."], "caution": "Some of these results are doubtful; see the notes after them.", "values": {"sites": {"Mg": {"Vzz_1e21_V_per_m2": 0.0}, "Pd1": {"Vzz_1e21_V_per_m2": -2.49, "asymmetry": 0.0, "isotope": "105Pd", "quadrupole_coupling_size_MHz": 39.7, "highest_NQR_line_MHz": 11.9}, "Pd2": {"Vzz_1e21_V_per_m2": 3.71, "asymmetry": 0.19, "isotope": "105Pd", "quadrupole_coupling_size_MHz": 59.2, "highest_NQR_line_MHz": 17.6}, "Te": {"Vzz_1e21_V_per_m2": null}}}, "structure": {"cell": {"a": 4.028, "c": 7.32}, "sites": [["Mg", "1a", 0, 0, 0], ["Pd", "1c", 0.5, 0.5, 0], ["Pd", "4i", 0, 0.5, 0.2618], ["Te", "1d", 0.5, 0.5, 0.5]], "relaxed_in": "r²SCAN", "starting_structure": "a calculated one, made by putting other elements into a structure from the Materials Project or the Crystallography Open Database and relaxing it with the learned potential PET-OMat"}, "ground_state": {"method": "r²SCAN", "program": "our DFT code", "energy_above_hull_meV_per_atom": 0, "magnetic_order": "none"}, "notes_on_the_results": {"notes": ["In 10²¹ V/m², Vzz comes out as −1.62 (asymmetry 0.00) at Te. That isn't given as a value, since it changes much with the k-points.", "At Mg, Vzz is under 0.005 in size, and is counted as zero.", "The gradient at Pd1 and Pd2 is what is left of large parts that cancel. In our repeats of gradients over 0.3 × 10²¹ V/m² that passed our other checks, our DFT code's and VASP's sizes differed by over a quarter at 3 of 36 sites of Pd and 12 of 55 of Pt.", "At Pd1 and Pd2, a coarser mesh of k-points may change the gradient by up to a quarter, or by 0.04 × 10²¹ V/m² where it is small."]}, "run_times": {"this_property": ["Our DFT code, r²SCAN single point with electric field gradients (7 atoms, 3,200 k-points): 13 s on 16 vCPUs (AMD EPYC).", "Our DFT code, r²SCAN single point with electric field gradients (7 atoms, 1,452 k-points): 18 s on 4 vCPUs (AMD EPYC).", "Together these used 4.7 vCPU-minutes."]}}